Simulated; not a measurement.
{"title": "W dissolved in CuAl₂", "series": ["Guests in CuAl₂, on the Al site", "Guests in CuAl₂, on the Cu site", "W in intermetallic compounds, on a host atom's site"], "method": "Plane-wave PAW DFT in our DFT code, in a neutral periodic cell of the ideal crystal, of fixed size, at 0 K, with no zero-point energy or spin–orbit coupling. The learned potential PET-MAD-S 1.6 proposed starting structures, and gives none of the values. r²SCAN relaxed them with quicker settings: a 2×2×2 k-mesh, a smearing of 0.2 eV, coarser grids, larger cores for a host's late metals, and plane waves that fade out around 390 eV. r²SCAN's energies are single points at those structures, on a 6×6×5 mesh (interpolated from a coarser one) with that cutoff at 450 eV and a search for lower electronic and magnetic states, and are extrapolated from a smearing of 0.1 eV to none. PBEsol, RPBE and optB86b-vdW gave single points on the coarse mesh, with spin only where r²SCAN has moments and with those structures stretched to each one's own lattice, and take r²SCAN's correction for the mesh.", "definitions": "A solution energy is that of putting one guest atom in the crystal, and is positive where that costs energy. The guest comes from body-centred cubic W. A removed host atom goes to a reservoir at either of two limits. Each is where the host meets that pure element (face-centred cubic Cu; face-centred cubic Al) or, if that comes first, where the other element's vacancies cost nothing. Each method has its own limits, which are named as in r²SCAN. These are outer bounds, which ignore antisites, the host's other compounds and any that the guest would form. A relaxation volume is by how much the defect would swell the crystal at a fixed shape (which the bulk modulus also assumes), from the cell's pressure. The strain energy is roughly what that swelling would take off the solution energy, and hasn't been taken off. A route's highest saddle includes the making of any vacancy, and so is its activation energy in equilibrium, along its easiest direction. Routes and sites that aren't listed aren't compared, and may be lower.", "known_errors": "These solution energies haven't been checked against measurements. In compounds, activation energies were on average 51% off the measured ones, and 9 of 10 were too high. That misses our mark for the values. In tests, a final mesh 1.6 times as dense moved 9 solution energies by 0.03 eV on average (0.9% of their size, and 0.06 eV at most). Cells of twice the size moved 15 solution energies by 0.05 eV on average (1.4% of their size, and 0.19 eV at most). VASP in our DFT code's place moved 9 solution energies by 0.01 eV on average (0.3% of their size, and 0.03 eV at most).", "host": {"name": "CuAl₂", "structure": "the θ phase", "space_group": "I4/mcm (140)", "r²SCAN lattice constants, Å": [6.001, 6.001, 4.801], "r²SCAN bulk modulus, GPa": 114, "supercell": "96 sites, at least 12 Å from their images", "formation energy, eV per atom": {"r²SCAN": -0.16, "PBEsol": -0.17, "RPBE": -0.15, "optB86b-vdW": -0.16}, "r²SCAN mean Bader charges, e": {"Cu": -2.1, "Al": 1.06}, "r²SCAN chemical potentials, in eV from the pure elements'": {"Cu-rich": {"Cu": 0.0, "Al": -0.24}, "Al-rich": {"Cu": -0.48, "Al": 0.0}}}, "sites": {"on the Cu site": {"solution energy, eV": {"against pure Cu": {"r²SCAN": 1.9, "PBEsol": 1.78, "RPBE": 1.62, "optB86b-vdW": 1.67}, "Cu-rich": {"r²SCAN": 1.9, "PBEsol": 1.78, "RPBE": 1.62, "optB86b-vdW": 1.67}, "Al-rich": {"r²SCAN": 1.42, "PBEsol": 1.26, "RPBE": 1.17, "optB86b-vdW": 1.19}}, "agreement": "r²SCAN, PBEsol, RPBE and optB86b-vdW put its value against pure Cu from 1.62 to 1.90 eV, a spread of 15% of r²SCAN's value.", "in r²SCAN": {"guest's nearest atoms' distances, Å": {"Cu": [2.49, 2.49], "Al": [2.6, 2.6, 2.6, 2.6, 2.6, 2.6, 2.6, 2.6]}, "guest's Bader charge, e": -3.71, "guest's Bader volume, Å³": 32.6, "guest's moment, μB": 0.0, "relaxation volume, Å³": 10.7, "those distances in the perfect crystal, Å": {"Cu": [2.4, 2.4], "Al": [2.56, 2.56, 2.56, 2.56, 2.56, 2.56, 2.56, 2.56]}, "guest's distance from the site, Å": 0.0, "largest move of a host atom, Å": 0.09, "strain energy of the fixed cell, eV": 0.03, "atoms around the guest (x y z from it, Å)": "Cu -0.01 0.00 -2.49; Cu 0.00 0.00 2.49; Al 2.08 -0.96 -1.22; Al 0.96 -2.09 1.21; Al -0.96 2.09 1.21; Al -2.09 0.96 -1.21; Al 0.97 2.10 -1.20; Al 2.09 0.98 1.20; Al -0.98 -2.10 -1.20; Al -2.10 -0.97 1.20"}}, "on the Al site": {"solution energy, eV": {"against pure Al": {"r²SCAN": 1.25, "PBEsol": 1.36, "RPBE": 1.37, "optB86b-vdW": 1.38}, "Cu-rich": {"r²SCAN": 1.01, "PBEsol": 1.1, "RPBE": 1.15, "optB86b-vdW": 1.14}, "Al-rich": {"r²SCAN": 1.25, "PBEsol": 1.36, "RPBE": 1.37, "optB86b-vdW": 1.38}}, "agreement": "r²SCAN, PBEsol, RPBE and optB86b-vdW put its value against pure Al from 1.25 to 1.38 eV, a spread of 10% of r²SCAN's value.", "in r²SCAN": {"guest's nearest atoms' distances, Å": {"Al": [2.57, 2.85, 2.85, 2.9, 2.9, 2.9, 2.9, 3.05, 3.05], "Cu": [2.71, 2.71, 2.71, 2.71]}, "guest's Bader charge, e": -0.98, "guest's Bader volume, Å³": 23.2, "guest's moment, μB": 0.0, "relaxation volume, Å³": -2.3, "those distances in the perfect crystal, Å": {"Cu": [2.56, 2.56, 2.56, 2.56], "Al": [2.7, 2.85, 2.85, 3.07, 3.07, 3.07, 3.07, 3.19, 3.19, 3.19, 3.19]}, "guest's distance from the site, Å": 0.29, "largest move of a host atom, Å": 0.17, "strain energy of the fixed cell, eV": 0.0, "atoms around the guest (x y z from it, Å)": "Al -1.82 1.82 0.00; Cu 2.30 0.78 -1.20; Cu -0.78 -2.30 -1.20; Cu -0.78 -2.30 1.20; Cu 2.30 0.78 1.20; Al 1.21 -1.21 -2.28; Al 1.21 -1.21 2.28; Al -1.66 -0.23 -2.36; Al 0.23 1.66 -2.36; Al -1.66 -0.23 2.36; Al 0.23 1.66 2.36; Al 1.27 2.77 0.00; Al -2.77 -1.27 0.00; Al 3.16 -1.27 0.00; Al 1.27 -3.17 0.00"}}}, "compared": {"Cu-rich": {"lowest of these sites": {"r²SCAN": "Al site", "PBEsol": "Al site", "RPBE": "Al site", "optB86b-vdW": "Al site"}, "each route's highest saddle over the guest on its lowest site, eV": {"by Al vacancies": {"r²SCAN": 2.14, "PBEsol": 2.18, "RPBE": 1.96, "optB86b-vdW": 2.03}}}, "Al-rich": {"lowest of these sites": {"r²SCAN": "Al site", "PBEsol": "Cu site", "RPBE": "Cu site", "optB86b-vdW": "Cu site"}, "each route's highest saddle over the guest on its lowest site, eV": {"by Al vacancies": {"r²SCAN": 2.38, "PBEsol": 2.54, "RPBE": 2.39, "optB86b-vdW": 2.47}}}}, "run_times": ["r²SCAN relaxation of the perfect supercell, in our DFT code (96 atoms): 31 s on 16 vCPUs (AMD EPYC).", "r²SCAN single points at the full cutoff, on the fine mesh with a search for lower electronic states, and on the coarse mesh, in our DFT code, 3 runs (96 atoms): 420 to 560 s each on 16 vCPUs (AMD EPYC).", "single points in PBEsol, RPBE, optB86b-vdW, in our DFT code, 3 runs (96 atoms): 53 to 104 s each on 8 vCPUs (AMD EPYC).", "relaxations of a reference crystal or molecule in each functional, in our DFT code, 8 runs (1 to 6 atoms): 5 to 119 s each on 8 vCPUs (AMD EPYC).", "a search for single sites' forms with the learned potential PET-MAD-S 1.6, which only proposes structures, 2 runs (96 atoms): 50 to 60 s each on 4 vCPUs (Intel Xeon).", "r²SCAN relaxations of one site, in our DFT code, 2 runs (96 atoms): 83 to 84 s each on 8 vCPUs (AMD EPYC, Intel Xeon)."]}